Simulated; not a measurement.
{"formula": "Ag3AsS4", "space_group": "Pmn2_1", "property": "point defect", "of": {"defect": "interstitial As"}, "method": {"name": "r²SCAN supercell at one k-point, searched from several starting structures in PBEsol, corrected for its size, and set against HSE06's band edges", "program": "VASP 6.6.1, with our DFT code for the band edges and the permittivity, and pydefect 0.10.1 for the correction", "known_error": "This sort of defect wasn't checked systematically, but donors' levels deeper than 0.1 eV were 0.4 eV from measured ones on average, and anion vacancies' 0.6 eV; formation energies were 0.5 eV off for Schottky and Frenkel pairs, nearly all in halides, and a like calculation of neutral oxygen vacancies was 0.8 eV off."}, "notes": ["Charges from +3 to −3 were calculated, in a supercell of 48 atoms whose images lie 9.6 Å apart. There, at one mean-value k-point, away from Γ, VASP relaxed 22 defect structures with PBEsol, and then, with r²SCAN, the best at each charge that the defect held. A relaxation stops, often at its first step in the second functional, once it is predicted to gain under 4 meV more in the first or 8 meV in the second, and that gain is counted. One that runs out of steps may have up to 50 meV left. The size correction (after Kumagai and Oba) uses a static permittivity of 9.7 to 10.3 by axis.", "Each charge's spin was chosen in PBEsol, at a k-point that splits degenerate levels, so a higher one may be the true one. Only its likeliest places were calculated, so a lower one may have been missed. Only the nearest neighbours are listed, so longer bonds may be left out.", "The remaining notes are on the crystal's structure and ground state.", "r²SCAN puts Cu's and Ag's filled d levels too high, so such a compound's gap is typically 0.6 to 1.1 eV too narrow, and can close."], "caution": "Some of these results are doubtful; see the notes after them.", "structure": {"cell": {"a": 7.817, "b": 6.987, "c": 6.615}, "sites": [["Ag", "2a", 0, 0.1495, 0], ["Ag", "4b", 0.2327, 0.3096, 0.46], ["As", "2a", 0, 0.8143, 0.4792], ["S", "2a", 0, 0.1029, 0.6101], ["S", "2a", 0, 0.8132, 0.1485], ["S", "4b", 0.2294, 0.6592, 0.5839]], "relaxed_in": "r²SCAN", "starting_structure": "a measured one from the Crystallography Open Database"}, "values": {"stable_charges": null, "transition_levels": null, "formation_energy_with_fermi_level_at_valence_band_top_eV": null, "formation_energy_with_fermi_level_in_mid_gap_eV": null}, "ground_state": {"method": "r²SCAN", "program": "our DFT code", "energy_above_hull_meV_per_atom": 0, "magnetic_order": "none"}, "notes_on_the_results": {"notes": ["The band edges are HSE06's, by our DFT code, 1.6 eV apart. Aligned by the mean electrostatic potential, HSE06's valence-band top lies 0.47 eV below r²SCAN's, and its conduction-band bottom 0.25 eV above r²SCAN's, whose gap is 0.84 eV with the supercell's settings. Unless it is said below, a deep level stays put while those edges move, so its depth changes by that edge's shift.", "The defect's levels aren't settled, since at a charge of −1, −2 and −3 the whole cell rearranged. Started from the same rearrangement, the perfect supercell gains nothing that matters in PBEsol, so the rearrangement is the defect's own, and reaches too far for this cell.", "The study goes on without counting those runs of the defect, so none of the numbers below is settled. That leaves no calculated state at a charge of −2 and −3, though one there may be stable. It may lie far lower, so any formation energy below may be far too high, and any charge beyond those that were calculated is a guess. As the Fermi level rises through the gap, the defect's charge goes from +3 to +1, then 0, then −1. (+3/+1) lies 0.05 eV above the valence-band top and 1.51 eV below the conduction-band bottom. It takes more than one electron at once (negative U), and there the charge +2 lies 0.42 eV higher. (+1/0) lies 0.90 eV above the valence-band top and 0.66 eV below the conduction-band bottom. (0/−1) lies 1.05 eV above the valence-band top and 0.51 eV below the conduction-band bottom.", "At a charge of +3, it has 3 S at 2.34 to 2.59 Å and 1 Ag at 2.79 Å. At a charge of +1, it has 1 S at 2.15 Å and 1 As at 2.54 Å, and one S atom has moved 1.5 Å off its site. At a charge of 0, with one unpaired electron and 53% of the atoms' spin on one As and one S, it has 2 S at 2.15 to 2.51 Å, and one S atom has moved 1.6 Å off its site. At a charge of −1, it has 2 S at 2.14 to 2.18 Å, and one S atom has moved 1.8 Å off its site.", "Formation energy, not settled: 1.80 eV with the Fermi level in mid-gap (0.92 eV at the valence-band top and 1.41 eV at the conduction-band bottom), under the conditions of growth that favour the defect most, with a chemical potential, counted from the element at 0 K, of −0.44 eV for As, in equilibrium with solid Ag₃AsS₃ from the Materials Project and solid AgAsS₂ from the Materials Project. Under the conditions that favour it least, it costs 0.07 eV more.", "At a charge of 0 the defect can capture a hole from the valence-band top, which frees 0.90 eV. Its luminescence isn't settled, since its levels aren't, so these numbers are only for information. The atoms then move, by 16.2 amu^½ Å in mass-weighted distance, and give 0.22 eV to phonons, so the emission peaks at 0.68 eV. Of that relaxation, 0.06 eV is the correction for the cell's size, mostly for the ions' polarisation beyond it. The motion and its forces are only those within the cell. By the forces that set off that motion, the phonons' mean energy is 19 meV, and so the Huang–Rhys factor is 12. That makes the band 0.15 eV wide at half its height in the cold, and 0.25 eV at 300 K. The two states' parabolas cross 0.54 eV up, which is the classical barrier to capture without light. Any error in HSE06's gap passes into these energies.", "At a charge of −1 and −3 at least one starting structure didn't settle, or rearranged the whole cell, and is left out. That near the valence-band top, and at so high a charge, (+3/+1) may not lie in the gap at all, given the error of the correction for the cell's size. Not every starting structure settled in the search for a distortion that traps an electron at a charge of +3, so a lower state at a charge of +2 may have been missed.", "These further numbers aren't settled. States at a charge of −1, −2 and −3 aren't counted, since the whole cell rearranged. If they are counted, then by r²SCAN's own states, at +3, +2, +1, 0, −1, −2 and −3, (+1/−1) lies 0.72 eV above the valence-band top, the uncounted state at a charge of −2 misses being stable by 0.62 eV and the uncounted state at a charge of −3 misses being stable by 0.37 eV. The formation energy in mid-gap is then 1.67 eV, under the conditions of growth that favour the defect most. At a charge of +2 the search for a trapped electron found one that is bound by 1.17 eV, but its level reached the gap's other edge, where this method can't follow it. The distortion that traps the electron costs 0.12 eV, so that its light would peak at 0.27 eV."]}, "run_times": {"this_property": ["Our DFT code, r²SCAN single point (16 atoms, 36 k-points): 10 s on 4 vCPUs (AMD EPYC).", "Our DFT code, HSE06 single point with band energies (16 atoms, 54 k-points, bands at 2 k-points): 3.8 min on 16 vCPUs (AMD EPYC).", "Our DFT code, r²SCAN single point with band energies (16 atoms, 54 k-points, bands at 4 k-points): 17 s on 4 vCPUs (AMD EPYC).", "Our DFT code, r²SCAN DFPT Γ-point phonons, permittivity and Born charges with their ground state (16 atoms, 72 k-points, 294-point k-mesh for the density and further k-points of its own for the field's response): 5.4 min on 16 vCPUs (AMD EPYC).", "pydefect, finite-size charge corrections, 36 runs: 2 to 3 s each on 4 vCPUs (AMD EPYC), summing to 81 s.", "Its runs, timed or not, include those on the perfect crystal, and any on an element, but not those behind its hull of competing phases."]}}